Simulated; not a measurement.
{"formula": "MgRuBi", "space_group": "P4/nmm", "property": "relaxed structure and formation energy", "method": {"name": "r²SCAN", "program": "dft", "known_error": "On compounds other than oxides and halides in our tests, it missed measured formation enthalpies by 0.06 eV per atom and volumes by 1.6% on average. Its competing phases and elements may have used any of our builds. Put on one zero, their energies agreed within 0.13 meV per atom in nine of ten, but about one magnetic run in fifty ended in another state."}, "notes": ["A learned potential took the relaxation's first steps, and DFT finished it. No distortion of lower symmetry was looked for, except any that an order of spins or orbitals brings, so the crystal may be unstable against one.", "The values with spin–orbit coupling rest on a further run, with no atom moved. All the others leave it out. In our tests on four compounds of Pb, formation energies lay 0.12 eV per atom below measured enthalpies on average without the coupling, and 0.03 below with it.", "The hull is built from a list of measured and predicted phases of these elements, in the same method. Most of those were relaxed by a learned potential and then loosely by DFT, which in a few left the potential's cell as it was.", "In our tests the cohesive energies of 22 transition metals missed by 0.4 eV per atom on average, and a compound carries its elements' errors in proportion.", "Without spin–orbit coupling, which lowers free atoms of Tl, Pb, Bi and Po, the cohesive energy is too high.", "The states at the Fermi level are averaged over about 0.1 eV.", "The formation energy is relative to hcp Mg, hcp Ru and rhombohedral Bi.", "Our list of phases has no other structure of this formula, so none was compared."], "values": {"formation_energy_eV_per_atom": -0.1, "energy_above_hull_meV_per_atom": 80, "cohesive_energy_eV_per_atom": 3.53, "band_gap_eV": 0.0, "states_at_fermi_level_per_eV_per_atom": 0.6, "unenhanced_sommerfeld_coefficient_mJ_per_K2_per_mol_of_atoms": 1.42, "density_g_per_cm3": 8.9, "volume_Å3_per_atom": 20.79, "magnetic_order": "none", "formation_energy_with_spin_orbit_eV_per_atom": -0.057, "band_gap_with_spin_orbit_eV": 0.0, "states_at_fermi_level_with_spin_orbit_per_eV_per_atom": 0.61, "dimensions_of_bonding": 3, "is_polar": false, "nearest_neighbours_Å": {"Mg–Ru": 2.73, "Ru–Bi": 2.78}, "neighbours": {"Mg": "4 Ru at 2.73 Å and 5 Bi (1 at 3.05 and 4 at 3.15 Å) [1 more Bi at 3.25 Å]", "Ru": "4 Mg at 2.73 Å, 4 Bi at 2.78 Å and 4 Ru at 3.15 Å [distorted cuboctahedron]", "Bi": "4 Ru at 2.78 Å and 5 Mg (1 at 3.05 and 4 at 3.15 Å) [1 more Mg at 3.25 Å]"}, "lowest_mixture_of_other_formulas": [{"formula": "Mg3Bi2", "space_group": "Ia-3", "share_of_atoms": 0.556, "formation_energy_eV_per_atom": -0.324, "structure_is_from": "the Materials Project"}, {"formula": "Ru", "share_of_atoms": 0.333}, {"formula": "Bi", "share_of_atoms": 0.111}], "energy_above_that_mixture_meV_per_atom": 80}, "structure": {"origin_choice": 2, "cell": {"a": 4.449, "c": 6.304}, "sites": [["Mg", "2c", 0.25, 0.25, 0.2512], ["Ru", "2a", 0.75, 0.25, 0], ["Bi", "2c", 0.25, 0.25, 0.7358]], "relaxed_in": "r²SCAN", "before_relaxation": {"source": "a calculated one from the Alexandria database", "space_group": "P4/nmm", "origin_choice": 2, "cell": {"a": 4.48, "c": 6.376}, "sites": [["Mg", "2c", 0.25, 0.25, 0.251], ["Ru", "2a", 0.75, 0.25, 0], ["Bi", "2c", 0.25, 0.25, 0.7351]]}}, "notes_on_the_results": {"notes": ["No lower state came from starting with parallel or opposed spins."]}, "run_times": {"relaxation_and_ground_state": ["The learned potential PET-MAD, first guess at the structure, which DFT may not use (6 atoms): 11 s on 4 vCPUs (AMD EPYC).", "r²SCAN single point, 11 runs: from 6 s (6 atoms, 256 k-points, spin-polarised, light settings) to 20 s (12 atoms, 128 k-points, spin-polarised, light settings) on 4 vCPUs, summing to 2.1 min.", "r²SCAN relaxation (6 atoms, 294 k-points, 6 steps): 16 s on 4 vCPUs (AMD EPYC).", "r²SCAN single point with band energies (6 atoms, 392 k-points, bands at 186 k-points): 12 s on 4 vCPUs (AMD EPYC).", "r²SCAN single point with density of states (6 atoms, 245 k-points, 1,960-point k-mesh for the density of states): 15 s on 4 vCPUs (Intel Xeon).", "r²SCAN+SOC single point with density of states (6 atoms, 245 k-points, 1,960-point k-mesh for the density of states): 17 s on 16 vCPUs (AMD EPYC).", "Together these used 17 vCPU-minutes."]}}